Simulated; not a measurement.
{"formula": "MnPd4Al", "space_group": "C2/m", "property": "orbital make-up of the electronic states", "method": {"name": "r²SCAN, with Löwdin's projections of the states", "program": "our DFT code", "known_error": "In our tests on 61 crystals, our DFT code and VASP agreed within 0.05 eV on a centre and 1 point on a share nine times in ten, but another choice of orbitals often changes a share by 10 to 60% of itself, and typically moves a centre by 0.1 eV, or by 0.3 for an early metal's d and 0.7 for a metal's p."}, "notes": ["Our DFT code projects the states on free atoms' orbitals, made orthogonal by Löwdin's method, and our own script averages over energy, so counts and shares are approximate.", "A shell's centre is the mean energy of the middle 80% of its filled states, over all its element's atoms, and its marks are the means around their 10% and 90% points. Its count includes its share of the bonds, so a formally empty shell has one too.", "Energies are from the Fermi level, and states are counted down to −12 eV, or −17 for Al 3p. A shell may have gaps between its marks, so its centre is a mean and needn't be a level. Weight in a distant band can pull a mark far out, and the centre too.", "Densities of states are of both spins, and are converged to about 5%, except beside narrow peaks and in dips. Those at the Fermi level are averaged over about 0.1 eV, so beside a steep edge they take in its tail.", "The rest of the states lies in shells that aren't named, such as most elements' outer s, or in no orbital, as between the atoms. Most metals' empty p shells aren't projected on, so their neighbours' counts and shares take in part of that weight.", "The remaining notes are on the crystal's structure and ground state.", "r²SCAN can give a metal moments that are too large, or that the real one lacks, and can choose the wrong order."], "caution": "The crystal's structure or ground state is in some doubt; see the notes after the results.", "structure": {"cell": {"a": 10.65, "b": 2.905, "c": 5.889, "beta": 105.91}, "sites": [["Mn", "2a", 0, 0, 0], ["Pd", "4i", 0.3439, 0, 0.1798], ["Pd", "4i", 0.3476, 0, 0.6654], ["Al", "2c", 0, 0, 0.5]], "relaxed_in": "r²SCAN", "starting_structure": "a calculated one from the Alexandria database"}, "values": {"filled_shells": {"Mn 3d": {"electrons_per_atom": 5.4, "centre_eV": -3.26, "lower_mark_eV": -5.0, "upper_mark_eV": -1.4}, "Pd 4d": {"electrons_per_atom": 9.4, "centre_eV": -3.08, "lower_mark_eV": -5.0, "upper_mark_eV": -1.3}, "Al 3p": {"electrons_per_atom": 2.1, "centre_eV": -4.2, "lower_mark_eV": -6.7, "upper_mark_eV": -0.8}}, "states_at_the_fermi_level_per_eV_per_atom": 0.31, "mean_states_per_eV_per_atom_in_ranges_from_the_fermi_level": {"−1.5 to 0 eV": 0.79, "−0.3 to 0 eV": 0.34, "0 to 0.3 eV": 0.31, "0 to 1.5 eV": 0.36}, "shares_at_the_fermi_level_percent": {"Pd 4d": 43, "Al 3p": 18, "Mn 3d": 10, "the rest": 29}, "states_at_the_fermi_level_per_eV_per_atom_of_its_element": {"Mn 3d": 0.19, "Pd 4d": 0.2, "Al 3p": 0.33}}, "ground_state": {"method": "r²SCAN", "program": "our DFT code", "energy_above_hull_meV_per_atom": 31, "magnetic_order": "antiferromagnetic"}, "notes_on_the_results": {"notes": ["Within 1.5 eV of the Fermi level the density of states, per eV and atom and averaged over about 0.1 eV, is highest (1.79) at −1.40 eV. Within 1.5 eV of the Fermi level it is lowest (0.30) at +0.05 eV.", "The remaining notes are on the crystal's structure and ground state.", "In its magnetic order, a distortion strains the crystal by up to 0.2%, which is averaged out in the structure that is given."]}, "run_times": {"this_property": ["Our DFT code, r²SCAN single point with density of states (12 atoms, 7×7×7 k-mesh, 2,184-point k-mesh for the density of states, spin-polarised): 3.0 min on 16 vCPUs (AMD EPYC)."]}}